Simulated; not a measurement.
{"formula": "Fr2AmO3", "space_group": "Cmc2_1", "property": "refractive index and optical absorption", "method": {"name": "r²SCAN by independent particles, moved to HSE06's gap, without excitons, local fields, phonons or spin–orbit coupling", "program": "dft", "known_error": "We have no test on magnets, and in our tests on 54 other crystals with direct gaps over 1.2 eV, it missed the refractive index measured below the gap by 3% on average."}, "notes": ["Spin–orbit coupling, which is left out, splits a partly filled f shell, and may change the gap and this spectrum markedly.", "The onsets share the error of HSE06's gap. We have no test on such magnets, and in our tests on four magnetic dioxides of actinides HSE06 missed the measured gap by 0.3 eV on average.", "Coordinates of k are in the reciprocal axes of the conventional cell.", "The remaining notes are on the crystal's structure and ground state.", "Nearly all the compounds of Am and Fr from which the hull is built are copies of like elements' compounds, so a missing competing phase is likelier than usual.", "A partly filled 5f shell has several states in r²SCAN, and a calculation can end in one that is up to 0.1 eV per atom above the lowest, with another gap and another ranking of the magnetic orders. In our tests against measurement, r²SCAN bound trivalent americium too weakly, by about 0.8 eV for each Am atom, and tetravalent by 0.4. So it can make americium divalent where it really isn't.", "The ground state's moments on americium are the spins alone, without the orbital moments that spin–orbit coupling brings. In trivalent americium, the usual kind, the orbital moment cancels the spin, so americium may really have no moment.", "r²SCAN puts the filled 5f levels of americium too high and the empty ones too low, so the real gap may be much wider than r²SCAN's, as it was by 1.5 to 2 eV in our tests of three dioxides.", "The ground state's two gaps alone don't show whether spin–orbit coupling has inverted the bands.", "With spin–orbit coupling a gap in r²SCAN is usually too narrow, unless the bands are inverted, so it needn't be nearer the real one than the gap without.", "r²SCAN can choose the wrong magnetic order, or give one to a crystal that really has none."], "caution": "Some of these results are doubtful; see the notes after them.", "values": {"refractive_index_at_long_wavelengths": 1.99, "electronic_permittivity": 3.96, "refractive_index_at_589_nm": 2.13, "refractive_index_at_589_nm_by_polarisation": {"along a": 1.92, "along b": 2.06, "along c": 2.41}, "birefringence_at_long_wavelengths": 0.263, "birefringence_at_589_nm": 0.493, "abbe_number": null, "onset_of_direct_absorption_at_1_per_μm_eV": 2.05, "onset_above_band_gap_eV": 0.0, "onset_of_direct_absorption_at_10_per_μm_eV": 2.68, "direct_absorption_at_589_nm_per_μm": 3.4, "efficiency_of_an_ideal_solar_cell_0.5_μm_thick_by_direct_absorption_percent": 18.6}, "structure": {"cell": {"a": 11.812, "b": 7.652, "c": 6.603}, "sites": [["Fr", "8b", 0.1644, 0.1361, 0], ["Am", "4a", 0, 0.4314, 0.4582], ["O", "4a", 0, 0.1679, 0.4013], ["O", "8b", 0.1166, 0.4835, 0.7161]], "relaxed_in": "r²SCAN", "starting_structure": "a guess, made by putting other elements into another crystal's structure, with its cell estimated from like compounds, by learned potentials and a fit to DFT's volumes"}, "ground_state": {"method": "r²SCAN", "program": "dft", "energy_above_hull_meV_per_atom": 0, "magnetic_order": "ferromagnetic", "kind_of_order_is_decided_in_this_method": false}, "notes_on_the_results": {"notes": ["Every transition is moved up by 1.56 eV, which makes the least direct gap 2.05 eV, as in HSE06. That is also its band gap.", "The transition across r²SCAN's least direct gap, at the zone-boundary point k = (1, 0, 0), is weak: its Kane energy 2|p|²/m is 0.01 eV, as a mean over polarisations (0.00 along a, 0.04 along b and 0.00 along c). No transition at that point up to 3.0 eV higher has a mean Kane energy of 1 eV.", "Some polarisation reaches 1 per μm at 2.05 eV, and at 2.65 eV all of them do, a spread of 0.61 eV. By axis, it is first reached at 2.65 eV along a, 2.05 eV along b and 2.47 eV along c.", "Up to 9 eV, the mean ε₂, smoothed by 0.1 eV, has 5 peaks, of which the lowest in energy and the most prominent are 3.2 at 2.9 eV, 1.1 at 3.6 eV, 1.1 at 4.0 eV and 3.0 at 6.6 eV.", "Light of 589 nm lies above the direct gap, so the index there is the real part of a complex one, which we haven't tested and which can change fast with the wavelength. The mean index rises by 0.2513 from 656 to 486 nm, for an Abbe number of 4.5, which doesn't count, since the crystal absorbs at or near those wavelengths.", "Sunlight (AM1.5G) offers 13.6 mA/cm² above the band gap of 2.05 eV, of which a film 500 nm thick on a mirror, with no reflection at its front, absorbs 11.6. With only the radiative loss of a perfect absorber with that gap, a film's efficiency would be 18.6%. That is as uncertain as the absorption near the edge.", "The shift exceeds the gap that it corrects, so the strength of the absorption near the edge is uncertain. Where that absorption is strong, the index is uncertain too, even at long wavelengths. In a magnet one shift for all transitions is crude, and those within an ion's own shell, which colour many such crystals, are missing. With Am, spin–orbit coupling could lower the edge by anything from almost nothing to about 1.2 eV, and no value from this spectrum is corrected for that. If p, d or f levels of Am form a band edge, spin–orbit coupling mixes them, which can brighten a weak or forbidden transition, though not one that parity forbids, and can shrink the spread between polarisations. r²SCAN misplaces the f levels of Am, so the transitions from or to them are unreliable.", "The remaining notes are on the crystal's structure and ground state.", "The magnetic order is undecided, since the lowest states are too close to rank with confidence."]}, "run_times": {"this_property": ["HSE06 single point with band energies, 2 runs (12 atoms, 36 k-points, bands at 4 k-points, spin-polarised): 7.9 to 8.4 min each on 32 vCPUs (Intel Xeon).", "PBEsol+U single point, 2 runs (12 atoms, 8 k-points, spin-polarised): 18 s each on 4 vCPUs (Intel Xeon).", "PBEsol+U search for the lowest filling of the orbitals (12 atoms, 8 k-points, spin-polarised, light settings): 63 s on 4 vCPUs (Intel Xeon).", "r²SCAN single point with independent-particle optics, 2 runs (12 atoms, 192 k-points, spin-polarised): 99 s (1 k-point for the optics, 40 empty bands) and 15 min (79 empty bands, k·p interpolation between the k-points) on 16 vCPUs (Intel Xeon).", "Together these used 13 vCPU-hours."]}}